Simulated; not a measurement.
{"material": "I-42d CuBS₂(101) on Pnma GeSe(100)", "family": "junctions of semiconductors and insulators", "design": {"substrate": "GeSe", "film": "CuBS2", "fit": 1}, "method": "One abrupt interface between two stoichiometric slabs in vacuum, at 0 K, with the film strained to the substrate. Indices are on the axes of each space group's standard setting. Each crystal was relaxed beforehand in r²SCAN+rVV10 in VASP. The learned potential PET-MAD ranked its faces and endings, and with D3 chose the arrangement, and but for magnetic metals and some other magnets set the film's thinning and inner displacements and each slab's far face, which DFT holds as they are. r²SCAN+rVV10 in our DFT code (PAW, 480 eV, dipole correction) relaxed up to 6 Å on each side of the interface, and the same atoms of each slab alone, for up to three pairs of endings. The values are those of the pair with the highest work of separation less the cost of its two cuts, which is the potential's less what the bare slabs gain in DFT. Band edges are those of the unstrained bulk crystals in HSE06, plus any spin–orbit shift from r²SCAN in VASP, lined up by the atoms' potentials in each slab's middle, and followed to the interface along any field there.", "check_against_measurements": {"summary": "The valence offsets were compared with published measurements on 103 pairs, whatever face was measured, and the conduction offsets on 40, many of them derived from measured gaps. They were 0.91 and 0.93 eV off (root mean square). Half of the valence offsets were within 0.38 eV, but 19 missed by over 1 eV, and the worst by 3.9 eV. Sorted afterwards, those with a face that is said to be made neutral by a partly filled plane, or with a warning of a field, did no better than predicting no change, and those with a gap of over 6 eV were about 1.2 eV off. The work and the dipole are unchecked. About a fifth of the library was added after this comparison: most of its magnets, ordered alloys and semimetals, every crystal of over 24 atoms, and those with Pr, Nd or a noble gas.", "properties": {"valence offset": {"bar": "missed, with a mean error in a change of 0.92 eV, against a bar of 0.35 and 1.76 for predicting no change", "least_change_taken_as_resolved": "0.95 eV"}, "conduction offset": {"bar": "missed, with a mean error in a change of 0.70 eV, against a bar of 0.35 and 1.42 for predicting no change", "least_change_taken_as_resolved": "0.95 eV"}}}, "known_limit": "Our DFT code often warns that a k-mesh, which is shifted off Γ, lacks the crystal's symmetry. For 107 bulk crystals with that warning, the HSE06 gaps were within 0.1 eV of VASP's. Its effect on the slabs is untested.", "warnings": ["Nothing tests how far the two crystals would react in time, or whether this interface could be grown. Other faces, endings or oxygen contents can give very different values."], "caution": "Some of these results are doubtful; see the notes after them.", "substrate": {"formula": "GeSe", "space_group": "Pnma", "lattice_lengths_A": [10.904, 3.785, 4.571], "face": "(100)", "cells_in_the_ending": 1, "outer_planes_before_relaxing": "GeSe, GeSe at 2.6 Å", "on_the_relaxed_bare_face": "each element's outermost atom lies at a depth of 0.0 Å for Ge and 0.2 Å for Se", "hse06_gap_eV": 1.33, "r2scan_rvv10_gap_without_spin_orbit_coupling_eV": 1.04, "spin_orbit_coupling_included": true, "bare_ionisation_energy_eV": 4.97, "bare_electron_affinity_eV": 3.64}, "film": {"formula": "CuBS2", "space_group": "I-42d", "lattice_lengths_A": [4.974, 4.974, 9.012], "face": "(101)", "cells_in_the_ending": 1, "outer_planes_before_relaxing": "Cu, S at 0.5 Å, Cu at 1.1 Å, S at 1.9 Å", "on_the_relaxed_bare_face": "each element's outermost atom lies at a depth of 0.0 Å for S, 0.1 Å for Cu and 1.8 Å for B", "note": "The lattice lengths are the unstrained crystal's, and the bare levels the strained film's.", "hse06_gap_eV": 2.74, "r2scan_rvv10_gap_without_spin_orbit_coupling_eV": 1.91, "spin_orbit_coupling_included": true, "bare_ionisation_energy_eV": 5.57, "bare_electron_affinity_eV": 2.83}, "fit": "2 cells of CuBS₂(101) on 3 of GeSe(100), with [1-1-1] along [011], in 51.9 Å² and 140 atoms; the film is strained by +3.9% and −2.4% in the plane and −0.2% along its normal", "values": {"valence_offset_eV": -0.33, "conduction_offset_eV": 1.07, "work_of_separation_J_per_m2": 0.72, "shortest_distance_across_A": 2.4, "interface_dipole_eV": 0.27, "alignment": "straddling (type I), with the lower conduction edge in GeSe and the higher valence edge in GeSe"}, "standard_errors": {}, "definitions": {"valence_offset_eV": "The film's valence edge less the substrate's.", "conduction_offset_eV": "The film's conduction edge less the substrate's.", "work_of_separation_J_per_m2": "The energy to part the interface into two relaxed slabs, with the film still strained.", "shortest_distance_across_A": "The shortest distance between an atom of the substrate and one of the film.", "interface_dipole_eV": "How far joining raises the film's levels against the substrate's, from where a common vacuum level puts them."}, "search": ["the learned potential PET-MAD, with D3's dispersion, relaxed 32 placings of 2 pairs of endings, and has a work of separation of 0.73 J/m² for this one", "GeSe ends, before relaxing and in one cell of its face, in GeSe, GeSe at 2.6 Å", "CuBS₂ ends, before relaxing and in one cell of its face, in Cu, S at 0.5 Å, Cu at 1.1 Å, S at 1.9 Å"], "other_endings": ["in the same DFT with CuBS₂ ending in S, B at 0.3 Å, S at 0.9 Å, B at 1.4 Å, which ranks 0.37 J/m² behind: valence offset −1.61 eV, conduction offset −0.21 eV, dipole −0.15 eV and work of separation 0.28 J/m², with a bare ionisation energy of 6.44 eV for CuBS₂ and S–Ge nearest across (its joined cell's furthest atom, of B, moved 0.72 Å)"], "bonding": "shortest distance across 2.40 Å (Cu–Ge, the film's atom first); contacts within 1.17 times their covalent radii and 0.7 Å of both atoms' shortest: Cu–Ge 5.8 per nm² at 2.40–2.52 Å, Cu–Se 3.9 per nm² at 2.43–2.57 Å, S–Ge 1.9 per nm² at 2.46 Å", "structure": {"cell_A": [[3.785, 4.571, 0.0], [-7.571, 4.571, 0.0], [0.0, 0.0, 60.48]], "symbols": "Ge Se Se Ge Ge Se Se Ge Ge Se Se Ge Ge Se Se Ge Ge Se Se Ge Ge Se Se Ge Ge Se Se Ge Ge Se Se Ge Ge Se Se Ge Ge Se Se Ge Ge Se Se Ge Ge Se Se Ge Ge Se Se Ge Ge Se Se Ge Ge Se Se Ge S B S B S Cu S Cu S B S B S Cu S Cu S B S B S Cu S Cu S B S B S Cu S Cu S B S B S Cu S Cu S B S B S Cu S Cu S B S B S Cu S Cu S B S B S Cu S Cu S B S B S Cu S Cu S B S B S Cu S Cu", "substrate_atoms": 60, "positions_from_the_learned_potential_A": [[-0.95, 7.39, 6.56], [-6.63, 4.54, 6.77], [-0.95, 6.83, 9.03], [-2.84, 5.12, 9.25], [-4.73, 4.04, 12.08], [-2.84, 6.91, 12.34], [-0.95, 4.62, 14.57], [-2.84, 6.33, 14.84], [-0.95, 7.39, 17.53], [-6.62, 4.52, 17.8], [-0.95, 6.81, 20.02], [-2.84, 5.1, 20.29], [-4.73, 4.04, 22.98], [-2.84, 6.91, 23.25], [-0.95, 4.62, 25.48], [-2.84, 6.33, 25.74], [-4.72, 2.87, 28.34], [-6.61, 4.56, 28.73], [-1.05, 6.77, 30.84], [-2.94, 5.22, 31.41], [-4.74, 7.39, 6.56], [0.94, 4.54, 6.77], [-4.73, 6.83, 9.03], [-6.63, 5.12, 9.25], [2.84, 4.04, 12.08], [0.95, 2.34, 12.34], [-4.73, 4.62, 14.57], [0.95, 1.75, 14.84], [-4.73, 7.39, 17.53], [0.95, 4.52, 17.8], [-4.73, 6.81, 20.02], [-6.62, 5.1, 20.29], [2.84, 4.04, 22.98], [0.95, 2.34, 23.25], [-4.73, 4.62, 25.48], [0.95, 1.75, 25.74], [-4.78, 7.47, 28.29], [0.94, 4.49, 28.92], [-4.68, 6.88, 30.76], [-6.44, 5.13, 31.19], [-0.95, 2.82, 6.56], [-2.84, 4.54, 6.77], [-0.95, 2.26, 9.03], [0.94, 5.12, 9.25], [-0.95, 4.04, 12.08], [-2.84, 2.34, 12.34], [2.84, 4.62, 14.57], [-2.84, 1.75, 14.84], [-0.95, 2.82, 17.53], [-2.84, 4.52, 17.8], [-0.95, 2.23, 20.02], [0.95, 5.1, 20.29], [-0.95, 4.04, 22.98], [-2.84, 2.34, 23.25], [2.84, 4.62, 25.48], [-2.84, 1.75, 25.74], [-0.87, 2.81, 28.65], [-2.81, 4.43, 28.98], [-0.86, 2.14, 31.27], [0.83, 5.36, 31.85], [0.41, 1.91, 53.92], [-1.2, 2.22, 53.08], [1.35, 5.4, 53.25], [-0.43, 5.65, 52.6], [-1.46, 3.82, 52.26], [2.16, 4.13, 51.49], [-0.54, 6.65, 50.94], [-0.73, 2.74, 50.4], [2.01, 5.42, 49.65], [0.2, 5.93, 49.32], [-0.87, 4.33, 48.78], [-2.72, 4.51, 48.24], [-3.57, 2.74, 47.94], [0.04, 3.05, 47.13], [-0.86, 1.02, 46.61], [0.85, 6.26, 46.03], [-0.19, 4.36, 45.31], [-2.02, 4.86, 44.98], [-3.08, 3.26, 44.43], [0.75, 3.44, 43.89], [-0.1, 1.67, 43.59], [-2.17, 1.98, 42.78], [0.72, 4.52, 42.27], [-1.36, 5.19, 41.69], [-2.4, 3.29, 40.96], [1.45, 3.79, 40.63], [0.39, 2.2, 40.09], [-1.46, 2.38, 39.55], [1.47, 5.17, 39.24], [-0.6, 5.48, 38.44], [-1.5, 3.47, 37.92], [2.14, 4.18, 37.32], [-0.8, 6.85, 36.69], [-0.73, 2.76, 36.28], [-1.78, 1.19, 35.71], [0.12, 5.98, 35.27], [-0.74, 4.21, 34.91], [-2.79, 4.47, 33.82], [-3.66, 2.37, 33.65], [0.18, 3.36, 33.07], [-1.48, 6.48, 53.92], [-3.09, 6.79, 53.08], [-4.33, 5.4, 53.25], [-6.11, 5.65, 52.6], [-3.35, 8.4, 52.26], [-3.52, 4.13, 51.49], [1.35, 2.08, 50.94], [-2.63, 7.31, 50.4], [-3.67, 5.42, 49.65], [-5.48, 5.93, 49.32], [-6.54, 4.33, 48.78], [2.96, 4.51, 48.24], [2.11, 2.74, 47.94], [-1.86, 7.62, 47.13], [-2.75, 5.59, 46.61], [-4.82, 6.26, 46.03], [-5.87, 4.36, 45.31], [-0.12, 0.29, 44.98], [2.6, 3.26, 44.43], [-4.93, 3.44, 43.89], [-2.0, 6.24, 43.59], [-4.07, 6.55, 42.78], [-4.96, 4.52, 42.27], [-7.03, 5.19, 41.69], [-4.29, 7.86, 40.96], [-4.23, 3.79, 40.63], [-1.5, 6.77, 40.09], [-3.35, 6.95, 39.55], [-4.21, 5.17, 39.24], [-6.28, 5.48, 38.44], [-3.39, 8.02, 37.9], [-3.54, 4.2, 37.33], [1.08, 2.26, 36.68], [-2.61, 7.3, 36.26], [-3.64, 5.71, 35.67], [-5.55, 5.96, 35.26], [-6.36, 4.15, 34.88], [2.83, 4.18, 34.41], [-5.52, 6.85, 33.63], [-5.49, 3.57, 32.83]], "relaxed_positions_A": [[-0.95, 7.39, 6.56], [-6.63, 4.54, 6.77], [-0.95, 6.83, 9.03], [-2.84, 5.12, 9.25], [-4.73, 4.04, 12.08], [-2.84, 6.91, 12.34], [-0.95, 4.62, 14.57], [-2.84, 6.33, 14.84], [-0.95, 7.39, 17.53], [-6.62, 4.52, 17.8], [-0.95, 6.81, 20.02], [-2.84, 5.1, 20.29], [-4.73, 4.04, 22.98], [-2.84, 6.91, 23.25], [-0.95, 4.62, 25.48], [-2.84, 6.33, 25.74], [-4.72, 2.86, 28.28], [-6.63, 4.57, 28.7], [-1.04, 6.78, 30.77], [-2.93, 5.26, 31.37], [-4.74, 7.39, 6.56], [0.94, 4.54, 6.77], [-4.73, 6.83, 9.03], [-6.63, 5.12, 9.25], [2.84, 4.04, 12.08], [0.95, 2.34, 12.34], [-4.73, 4.62, 14.57], [0.95, 1.75, 14.84], [-4.73, 7.39, 17.53], [0.95, 4.52, 17.8], [-4.73, 6.81, 20.02], [-6.62, 5.1, 20.29], [2.84, 4.04, 22.98], [0.95, 2.34, 23.25], [-4.73, 4.62, 25.48], [0.95, 1.75, 25.74], [-4.77, 7.47, 28.22], [0.93, 4.47, 28.86], [-4.69, 6.89, 30.7], [-6.46, 5.14, 31.19], [-0.95, 2.82, 6.56], [-2.84, 4.54, 6.77], [-0.95, 2.26, 9.03], [0.94, 5.12, 9.25], [-0.95, 4.04, 12.08], [-2.84, 2.34, 12.34], [2.84, 4.62, 14.57], [-2.84, 1.75, 14.84], [-0.95, 2.82, 17.53], [-2.84, 4.52, 17.8], [-0.95, 2.23, 20.02], [0.95, 5.1, 20.29], [-0.95, 4.04, 22.98], [-2.84, 2.34, 23.25], [2.84, 4.62, 25.48], [-2.84, 1.75, 25.74], [-0.87, 2.78, 28.63], [-2.82, 4.42, 28.95], [-0.88, 2.15, 31.24], [0.81, 5.38, 31.87], [0.4, 1.91, 53.9], [-1.21, 2.22, 53.06], [1.34, 5.39, 53.24], [-0.45, 5.64, 52.58], [-1.47, 3.82, 52.24], [2.15, 4.13, 51.47], [-0.55, 6.64, 50.93], [-0.74, 2.73, 50.39], [2.0, 5.41, 49.64], [0.19, 5.92, 49.3], [-0.88, 4.33, 48.76], [-2.73, 4.51, 48.22], [-3.58, 2.73, 47.92], [0.02, 3.04, 47.11], [-0.87, 1.01, 46.6], [0.84, 6.25, 46.02], [-0.2, 4.35, 45.29], [-2.03, 4.85, 44.96], [-3.09, 3.26, 44.42], [0.74, 3.44, 43.88], [-0.11, 1.66, 43.58], [-2.19, 1.97, 42.77], [0.7, 4.51, 42.25], [-1.37, 5.19, 41.67], [-2.41, 3.28, 40.95], [1.44, 3.78, 40.62], [0.38, 2.19, 40.07], [-1.47, 2.37, 39.53], [1.46, 5.17, 39.23], [-0.61, 5.48, 38.42], [-1.5, 3.47, 37.9], [2.12, 4.18, 37.29], [-0.8, 6.84, 36.67], [-0.73, 2.77, 36.25], [-1.78, 1.19, 35.7], [0.12, 5.99, 35.25], [-0.74, 4.21, 34.87], [-2.82, 4.5, 33.77], [-3.67, 2.39, 33.63], [0.23, 3.36, 33.03], [-1.49, 6.48, 53.9], [-3.1, 6.79, 53.06], [-4.34, 5.39, 53.24], [-6.12, 5.64, 52.58], [-3.36, 8.39, 52.24], [-3.53, 4.13, 51.47], [1.34, 2.07, 50.93], [-2.64, 7.3, 50.39], [-3.68, 5.41, 49.64], [-5.49, 5.92, 49.3], [-6.56, 4.33, 48.76], [2.95, 4.51, 48.22], [2.1, 2.73, 47.92], [-1.87, 7.61, 47.11], [-2.76, 5.58, 46.6], [-4.83, 6.25, 46.02], [-5.88, 4.35, 45.29], [-0.13, 0.28, 44.96], [2.59, 3.26, 44.42], [-4.94, 3.44, 43.88], [-2.01, 6.24, 43.58], [-4.08, 6.54, 42.77], [-4.97, 4.51, 42.25], [-7.04, 5.19, 41.67], [-4.3, 7.86, 40.95], [-4.24, 3.78, 40.62], [-1.51, 6.76, 40.07], [-3.36, 6.94, 39.53], [-4.22, 5.17, 39.23], [-6.29, 5.48, 38.42], [-3.4, 8.02, 37.89], [-3.55, 4.19, 37.31], [1.08, 2.26, 36.66], [-2.61, 7.29, 36.26], [-3.63, 5.7, 35.67], [-5.55, 5.95, 35.25], [-6.36, 4.15, 34.89], [2.82, 4.21, 34.38], [-5.48, 6.83, 33.61], [-5.49, 3.59, 32.83]], "largest_force_eV_per_A": 0.02}, "notes_on_the_results": {"warnings": ["The calculated cell of GeSe differs in shape from its measured one by over 5%, so the fit and the strains may not be the real crystal's."]}, "run_times": ["structure search with the learned potential PET-MAD and D3 (140 atoms): 356 s on 16 vCPUs (AMD EPYC).", "r²SCAN+rVV10 potentials and edges of a bulk crystal in our DFT code, 2 runs (8 atoms): 5 to 7 s each on 16 vCPUs (AMD EPYC).", "HSE06 band edges of a bulk crystal in our DFT code, 2 runs (8 atoms): 9 to 10 s each on 16 vCPUs (AMD EPYC).", "r²SCAN+rVV10 relaxation of a slab in our DFT code, 5 runs (60 to 140 atoms): 48 to 408 s each on 16 vCPUs (AMD EPYC, Intel Xeon).", "r²SCAN+rVV10 single point of a slab in our DFT code, 5 runs (60 to 140 atoms): 99 to 813 s each on 16 vCPUs (Intel Xeon)."]}